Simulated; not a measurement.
{"series": "Core levels after adsorption of SnCl4 on the metals, nitrides and oxides that meet in selective deposition", "what_changes": "the surface", "about": "These values are gathered from the members' own records, and the series may have further members that aren't given here. A pair of members is compared in the methods that have both. The methods disagree on it if two put it in opposite orders, each by more than any stated margin, and it's otherwise too close to tell if one is within that margin. Signs are counted likewise. A percentage is null where the mean size is within the margin. Agreement between methods doesn't show that they're right.", "quantities": [{"quantity": "shift from free SnCl4's Sn bonded to 4 Cl, in eV", "methods_and_checks": ["Plane-wave PAW DFT in VASP 6.6.1, as the difference of total energies with and without a core hole, corrected on a surface for the hole's periodic images. Each functional takes the same structure, which r²SCAN+rVV10 in our DFT code relaxed, mostly from a learned potential's proposal. Each element's binding energies are tied to one measured line, so the functionals' agreement on their size shows little, and it's their changes between members that test them. The runs have a frozen core, and on our test molecules r²SCAN's 2p shifts of Al, Si, P and S were on average 6 to 7% larger than all-electron PySCF's, by up to 0.6 eV, and some metals' were off by as large a share or more. A small shift whose initial- and final-state parts nearly cancel can be off by a larger one. A member with unlike atoms of an element gives the sort that its note names. Unless the quantity names an element, that atom can be of another element from one member to the next, as the one that binds comes first. Outside metals each face has its own zero, its vacuum level, so a change of binding energy between faces includes that of their potentials, and spectra wouldn't show it as it stands. Members can differ in their site and coverage, and their own records have the known errors."], "members": [{"member": "bare TiN(100)", "note": "3d5/2 of Sn in SnCl4, bonded to 4 Cl; counted from free SnCl4's Sn bonded to 4 Cl; its sort is unchecked against measurements", "r²SCAN": -5.28, "RPBE": -5.25, "PBEsol": -5.08}, {"member": "β-Si₃N₄(0001) with 6.0 NH₂ and 6.0 NH per nm²", "note": "3d5/2 of Sn in SnCl4, bonded to 4 Cl, and to N of the surface; counted from free SnCl4's Sn bonded to 4 Cl; its own record has a doubt; its sort is unchecked against measurements. Its energy was slow to settle, probably as electrons drifted into a level that the hole pulls down, so every functional's value may include some or all of that transfer. Its values, but for PBEsol's, are from a second start, which stops sooner, with less transfer of electrons, and where a transfer is real the first may be the better.", "r²SCAN": -3.17, "HSE06": -3.12, "PBEsol": -3.23}, {"member": "hydroxylated α-Al₂O₃(0001), with 15.3 bridging OH per nm²", "note": "3d5/2 of Sn in SnCl4, bonded to 4 Cl, and to 3 O of the surface; counted from free SnCl4's Sn bonded to 4 Cl; its own record has a doubt; its sort is unchecked against measurements. Its energy was slow to settle, probably as electrons drifted into a level that the hole pulls down, so every functional's value may include some or all of that transfer.", "r²SCAN": -3.28, "HSE06": -3.2, "PBEsol": -3.35}, {"member": "hydroxylated monoclinic HfO₂(-111), with 2.3 terminal OH and 2.3 bridging OH per nm²", "note": "3d5/2 of Sn in SnCl4, bonded to 4 Cl, and to O of the surface; counted from free SnCl4's Sn bonded to 4 Cl; its sort is unchecked against measurements", "r²SCAN": -1.98, "HSE06": -1.93, "PBEsol": -2.03}, {"member": "α-cristobalite SiO₂(101) with 4.9 single silanols per nm²", "note": "3d5/2 of Sn in SnCl4, bonded to 4 Cl, and to O of the surface; counted from free SnCl4's Sn bonded to 4 Cl; its sort is unchecked against measurements", "r²SCAN": -1.04, "HSE06": -1.03, "PBEsol": -1.09}, {"member": "α-cristobalite SiO₂(101) with 2.4 OSiMe₃ and 2.4 OH per nm²", "note": "3d5/2 of Sn in SnCl4, bonded to 4 Cl, and to O of the surface; counted from free SnCl4's Sn bonded to 4 Cl; its own record has a doubt; its sort is unchecked against measurements. Its energy was slow to settle, probably as electrons drifted into a level that the hole pulls down, so every functional's value may include some or all of that transfer.", "r²SCAN": -1.75, "HSE06": -1.73, "PBEsol": -1.83}], "agreement": {"margin": 0.1, "all methods": {"on_each_member's_sign": {"agree": 6, "disagree": 0}, "on_each_pair's_order": {"agree": 14, "disagree": 0, "too_close_to_tell": 1}}, "PBEsol against r²SCAN": {"on_each_member's_sign": {"agree": 6, "disagree": 0}, "on_each_pair's_order": {"agree": 15, "disagree": 0}, "mean_difference": -0.0183, "mean_absolute_difference_as_percent_of_the_mean_size": 3.1, "mean_absolute_difference_in_changes_between_members_as_percent_of_their_mean_size": 5.4}, "HSE06 against r²SCAN": {"on_each_member's_sign": {"agree": 5, "disagree": 0}, "on_each_pair's_order": {"agree": 9, "disagree": 0, "too_close_to_tell": 1}, "mean_difference": 0.042, "mean_absolute_difference_as_percent_of_the_mean_size": 1.9, "mean_absolute_difference_in_changes_between_members_as_percent_of_their_mean_size": 2.9}}}, {"quantity": "shift from free SnCl4's Cl bonded to Sn, in eV", "methods_and_checks": ["Plane-wave PAW DFT in VASP 6.6.1, as the difference of total energies with and without a core hole, corrected on a surface for the hole's periodic images. Each functional takes the same structure, which r²SCAN+rVV10 in our DFT code relaxed, mostly from a learned potential's proposal. Each element's binding energies are tied to one measured line, so the functionals' agreement on their size shows little, and it's their changes between members that test them. The runs have a frozen core, and on our test molecules r²SCAN's 2p shifts of Al, Si, P and S were on average 6 to 7% larger than all-electron PySCF's, by up to 0.6 eV, and some metals' were off by as large a share or more. A small shift whose initial- and final-state parts nearly cancel can be off by a larger one. A member with unlike atoms of an element gives the sort that its note names. Unless the quantity names an element, that atom can be of another element from one member to the next, as the one that binds comes first. Outside metals each face has its own zero, its vacuum level, so a change of binding energy between faces includes that of their potentials, and spectra wouldn't show it as it stands. Members can differ in their site and coverage, and their own records have the known errors."], "members": [{"member": "bare TiN(100)", "note": "2p3/2 of Cl in SnCl4, bonded to Sn, and to Ti of the surface; counted from free SnCl4's Cl bonded to Sn; its sort is unchecked against measurements", "r²SCAN": -4.62, "RPBE": -4.65, "PBEsol": -4.5}, {"member": "β-Si₃N₄(0001) with 6.0 NH₂ and 6.0 NH per nm²", "note": "2p3/2 of Cl in SnCl4, bonded to Sn; counted from free SnCl4's Cl bonded to Sn; its sort is unchecked against measurements", "r²SCAN": -3.53, "HSE06": -3.56, "PBEsol": -3.5}, {"member": "hydroxylated α-Al₂O₃(0001), with 15.3 bridging OH per nm²", "note": "2p3/2 of Cl in SnCl4, bonded to Sn; counted from free SnCl4's Cl bonded to Sn; its sort is unchecked against measurements", "r²SCAN": -3.95, "HSE06": -3.97, "PBEsol": -3.9}, {"member": "hydroxylated monoclinic HfO₂(-111), with 2.3 terminal OH and 2.3 bridging OH per nm²", "note": "2p3/2 of Cl in SnCl4, bonded to Sn, and to Hf of the surface; the mean of 1 at -2.24 and 1 at -1.59 in r²SCAN; counted from free SnCl4's Cl bonded to Sn; its sort is unchecked against measurements", "r²SCAN": -1.92, "HSE06": -1.91, "PBEsol": -1.94}, {"member": "α-cristobalite SiO₂(101) with 4.9 single silanols per nm²", "note": "2p3/2 of Cl in SnCl4, bonded to Sn; the mean of 1 at -1.57 and 3 at -1.06 in r²SCAN; counted from free SnCl4's Cl bonded to Sn; its sort is unchecked against measurements", "r²SCAN": -1.19, "HSE06": -1.19, "PBEsol": -1.21}, {"member": "α-cristobalite SiO₂(101) with 2.4 OSiMe₃ and 2.4 OH per nm²", "note": "2p3/2 of Cl in SnCl4, bonded to Sn; the mean of 1 at -2.22 and 3 at -1.83 in r²SCAN; counted from free SnCl4's Cl bonded to Sn; its sort is unchecked against measurements", "r²SCAN": -1.92, "HSE06": -1.93, "PBEsol": -1.95}], "agreement": {"margin": 0.1, "all methods": {"on_each_member's_sign": {"agree": 6, "disagree": 0}, "on_each_pair's_order": {"agree": 14, "disagree": 0, "too_close_to_tell": 1}}, "PBEsol against r²SCAN": {"on_each_member's_sign": {"agree": 6, "disagree": 0}, "on_each_pair's_order": {"agree": 14, "disagree": 0, "too_close_to_tell": 1}, "mean_difference": 0.0217, "mean_absolute_difference_as_percent_of_the_mean_size": 1.6, "mean_absolute_difference_in_changes_between_members_as_percent_of_their_mean_size": 4.1}, "HSE06 against r²SCAN": {"on_each_member's_sign": {"agree": 5, "disagree": 0}, "on_each_pair's_order": {"agree": 9, "disagree": 0, "too_close_to_tell": 1}, "mean_difference": -0.01, "mean_absolute_difference_as_percent_of_the_mean_size": 0.6, "mean_absolute_difference_in_changes_between_members_as_percent_of_their_mean_size": 1.4}}}, {"quantity": "shift from the substrate's own line, of a surface atom that the species has changed, in eV", "methods_and_checks": ["Plane-wave PAW DFT in VASP 6.6.1, as the difference of total energies with and without a core hole, corrected on a surface for the hole's periodic images. Each functional takes the same structure, which r²SCAN+rVV10 in our DFT code relaxed, mostly from a learned potential's proposal. Each element's binding energies are tied to one measured line, so the functionals' agreement on their size shows little, and it's their changes between members that test them. The runs have a frozen core, and on our test molecules r²SCAN's 2p shifts of Al, Si, P and S were on average 6 to 7% larger than all-electron PySCF's, by up to 0.6 eV, and some metals' were off by as large a share or more. A small shift whose initial- and final-state parts nearly cancel can be off by a larger one. A member with unlike atoms of an element gives the sort that its note names. Unless the quantity names an element, that atom can be of another element from one member to the next, as the one that binds comes first. Outside metals each face has its own zero, its vacuum level, so a change of binding energy between faces includes that of their potentials, and spectra wouldn't show it as it stands. Members can differ in their site and coverage, and their own records have the known errors."], "members": [{"member": "bare TiN(100)", "note": "2p3/2 of surface Ti bonded to 5 N, and to Cl of the species; its sort is unchecked against measurements", "r²SCAN": 0.28, "RPBE": 0.23, "PBEsol": 0.23}, {"member": "β-Si₃N₄(0001) with 6.0 NH₂ and 6.0 NH per nm²", "note": "1s of surface N bonded to 2 H and Si, and to Sn of the species; its sort is unchecked against measurements", "r²SCAN": 2.65, "HSE06": 2.71, "PBEsol": 2.46}, {"member": "hydroxylated α-Al₂O₃(0001), with 15.3 bridging OH per nm²", "note": "1s of surface O bonded to H and 2 Al, and to Sn of the species; the mean of 2 at 1.55 and 1 at 2.08 in r²SCAN; its sort is unchecked against measurements", "r²SCAN": 1.73, "HSE06": 1.75, "PBEsol": 1.58}, {"member": "hydroxylated monoclinic HfO₂(-111), with 2.3 terminal OH and 2.3 bridging OH per nm²", "note": "4f7/2 of surface Hf bonded to 6 O, and to Cl of the species; its sort is unchecked against measurements", "r²SCAN": 0.0, "HSE06": 0.02, "PBEsol": -0.01}, {"member": "α-cristobalite SiO₂(101) with 4.9 single silanols per nm²", "note": "1s of surface O bonded to H and Si, and to Sn of the species; its sort is unchecked against measurements", "r²SCAN": 1.02, "HSE06": 1.03, "PBEsol": 0.94}, {"member": "α-cristobalite SiO₂(101) with 2.4 OSiMe₃ and 2.4 OH per nm²", "note": "1s of surface O bonded to H and Si, and to Sn of the species; its sort is unchecked against measurements", "r²SCAN": 1.19, "HSE06": 1.19, "PBEsol": 1.08}], "agreement": {"margin": 0.1, "all methods": {"on_each_member's_sign": {"agree": 5, "disagree": 0, "too_close_to_tell": 1}, "on_each_pair's_order": {"agree": 15, "disagree": 0}}, "PBEsol against r²SCAN": {"on_each_member's_sign": {"agree": 5, "disagree": 0, "too_close_to_tell": 1}, "on_each_pair's_order": {"agree": 15, "disagree": 0}, "mean_difference": -0.0983, "mean_absolute_difference_as_percent_of_the_mean_size": 8.6, "mean_absolute_difference_in_changes_between_members_as_percent_of_their_mean_size": 6.9}, "HSE06 against r²SCAN": {"on_each_member's_sign": {"agree": 4, "disagree": 0, "too_close_to_tell": 1}, "on_each_pair's_order": {"agree": 10, "disagree": 0}, "mean_difference": 0.022, "mean_absolute_difference_as_percent_of_the_mean_size": 1.7, "mean_absolute_difference_in_changes_between_members_as_percent_of_their_mean_size": 2.2}}}, {"quantity": "Sn 3d5/2 binding energy from the clean face's vacuum level, in eV", "methods_and_checks": ["Plane-wave PAW DFT in VASP 6.6.1, as the difference of total energies with and without a core hole, corrected on a surface for the hole's periodic images. Each functional takes the same structure, which r²SCAN+rVV10 in our DFT code relaxed, mostly from a learned potential's proposal. Each element's binding energies are tied to one measured line, so the functionals' agreement on their size shows little, and it's their changes between members that test them. The runs have a frozen core, and on our test molecules r²SCAN's 2p shifts of Al, Si, P and S were on average 6 to 7% larger than all-electron PySCF's, by up to 0.6 eV, and some metals' were off by as large a share or more. A small shift whose initial- and final-state parts nearly cancel can be off by a larger one. A member with unlike atoms of an element gives the sort that its note names. Unless the quantity names an element, that atom can be of another element from one member to the next, as the one that binds comes first. Outside metals each face has its own zero, its vacuum level, so a change of binding energy between faces includes that of their potentials, and spectra wouldn't show it as it stands. Members can differ in their site and coverage, and their own records have the known errors."], "members": [{"member": "β-Si₃N₄(0001) with 6.0 NH₂ and 6.0 NH per nm²", "note": "3d5/2 of Sn in SnCl4, bonded to 4 Cl, and to N of the surface; its own record has a doubt; its sort is unchecked against measurements. Its energy was slow to settle, probably as electrons drifted into a level that the hole pulls down, so every functional's value may include some or all of that transfer. Its values, but for PBEsol's, are from a second start, which stops sooner, with less transfer of electrons, and where a transfer is real the first may be the better.", "r²SCAN": 491.82, "HSE06": 491.94, "PBEsol": 491.49}, {"member": "hydroxylated α-Al₂O₃(0001), with 15.3 bridging OH per nm²", "note": "3d5/2 of Sn in SnCl4, bonded to 4 Cl, and to 3 O of the surface; its own record has a doubt; its sort is unchecked against measurements. Its energy was slow to settle, probably as electrons drifted into a level that the hole pulls down, so every functional's value may include some or all of that transfer.", "r²SCAN": 491.72, "HSE06": 491.86, "PBEsol": 491.37}, {"member": "hydroxylated monoclinic HfO₂(-111), with 2.3 terminal OH and 2.3 bridging OH per nm²", "note": "3d5/2 of Sn in SnCl4, bonded to 4 Cl, and to O of the surface; its sort is unchecked against measurements", "r²SCAN": 493.02, "HSE06": 493.14, "PBEsol": 492.69}, {"member": "α-cristobalite SiO₂(101) with 4.9 single silanols per nm²", "note": "3d5/2 of Sn in SnCl4, bonded to 4 Cl, and to O of the surface; its sort is unchecked against measurements", "r²SCAN": 493.95, "HSE06": 494.03, "PBEsol": 493.63}, {"member": "α-cristobalite SiO₂(101) with 2.4 OSiMe₃ and 2.4 OH per nm²", "note": "3d5/2 of Sn in SnCl4, bonded to 4 Cl, and to O of the surface; its own record has a doubt; its sort is unchecked against measurements. Its energy was slow to settle, probably as electrons drifted into a level that the hole pulls down, so every functional's value may include some or all of that transfer.", "r²SCAN": 493.25, "HSE06": 493.33, "PBEsol": 492.89}], "agreement": {"margin": 0.1, "all methods": {"on_each_member's_sign": {"agree": 5, "disagree": 0}, "on_each_pair's_order": {"agree": 9, "disagree": 0, "too_close_to_tell": 1}}, "HSE06 against r²SCAN": {"on_each_member's_sign": {"agree": 5, "disagree": 0}, "on_each_pair's_order": {"agree": 9, "disagree": 0, "too_close_to_tell": 1}, "mean_difference": 0.108, "mean_absolute_difference_as_percent_of_the_mean_size": 0.0, "mean_absolute_difference_in_changes_between_members_as_percent_of_their_mean_size": 2.7}, "PBEsol against r²SCAN": {"on_each_member's_sign": {"agree": 5, "disagree": 0}, "on_each_pair's_order": {"agree": 9, "disagree": 0, "too_close_to_tell": 1}, "mean_difference": -0.338, "mean_absolute_difference_as_percent_of_the_mean_size": 0.1, "mean_absolute_difference_in_changes_between_members_as_percent_of_their_mean_size": 1.7}}}, {"quantity": "Cl 2p3/2 binding energy from the clean face's vacuum level, in eV", "methods_and_checks": ["Plane-wave PAW DFT in VASP 6.6.1, as the difference of total energies with and without a core hole, corrected on a surface for the hole's periodic images. Each functional takes the same structure, which r²SCAN+rVV10 in our DFT code relaxed, mostly from a learned potential's proposal. Each element's binding energies are tied to one measured line, so the functionals' agreement on their size shows little, and it's their changes between members that test them. The runs have a frozen core, and on our test molecules r²SCAN's 2p shifts of Al, Si, P and S were on average 6 to 7% larger than all-electron PySCF's, by up to 0.6 eV, and some metals' were off by as large a share or more. A small shift whose initial- and final-state parts nearly cancel can be off by a larger one. A member with unlike atoms of an element gives the sort that its note names. Unless the quantity names an element, that atom can be of another element from one member to the next, as the one that binds comes first. Outside metals each face has its own zero, its vacuum level, so a change of binding energy between faces includes that of their potentials, and spectra wouldn't show it as it stands. Members can differ in their site and coverage, and their own records have the known errors."], "members": [{"member": "β-Si₃N₄(0001) with 6.0 NH₂ and 6.0 NH per nm²", "note": "2p3/2 of Cl in SnCl4, bonded to Sn; its sort is unchecked against measurements", "r²SCAN": 202.75, "HSE06": 202.73, "PBEsol": 202.76}, {"member": "hydroxylated α-Al₂O₃(0001), with 15.3 bridging OH per nm²", "note": "2p3/2 of Cl in SnCl4, bonded to Sn; its sort is unchecked against measurements", "r²SCAN": 202.33, "HSE06": 202.31, "PBEsol": 202.37}, {"member": "hydroxylated monoclinic HfO₂(-111), with 2.3 terminal OH and 2.3 bridging OH per nm²", "note": "2p3/2 of Cl in SnCl4, bonded to Sn, and to Hf of the surface; the mean of 1 at 204.03 and 1 at 204.69 in r²SCAN; its sort is unchecked against measurements", "r²SCAN": 204.36, "HSE06": 204.37, "PBEsol": 204.33}, {"member": "α-cristobalite SiO₂(101) with 4.9 single silanols per nm²", "note": "2p3/2 of Cl in SnCl4, bonded to Sn; the mean of 1 at 204.71 and 3 at 205.22 in r²SCAN; its sort is unchecked against measurements", "r²SCAN": 205.09, "HSE06": 205.1, "PBEsol": 205.06}, {"member": "α-cristobalite SiO₂(101) with 2.4 OSiMe₃ and 2.4 OH per nm²", "note": "2p3/2 of Cl in SnCl4, bonded to Sn; the mean of 1 at 204.06 and 3 at 204.45 in r²SCAN; its sort is unchecked against measurements", "r²SCAN": 204.35, "HSE06": 204.35, "PBEsol": 204.31}], "agreement": {"margin": 0.1, "all methods": {"on_each_member's_sign": {"agree": 5, "disagree": 0}, "on_each_pair's_order": {"agree": 9, "disagree": 0, "too_close_to_tell": 1}}, "HSE06 against r²SCAN": {"on_each_member's_sign": {"agree": 5, "disagree": 0}, "on_each_pair's_order": {"agree": 9, "disagree": 0, "too_close_to_tell": 1}, "mean_difference": -0.004, "mean_absolute_difference_as_percent_of_the_mean_size": 0.0, "mean_absolute_difference_in_changes_between_members_as_percent_of_their_mean_size": 1.3}, "PBEsol against r²SCAN": {"on_each_member's_sign": {"agree": 5, "disagree": 0}, "on_each_pair's_order": {"agree": 9, "disagree": 0, "too_close_to_tell": 1}, "mean_difference": -0.01, "mean_absolute_difference_as_percent_of_the_mean_size": 0.0, "mean_absolute_difference_in_changes_between_members_as_percent_of_their_mean_size": 2.8}}}]}